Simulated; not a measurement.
{"formula": "Rb2KYF6", "space_group": "P2_1/c", "property": "large polarons", "method": {"name": "r²SCAN, by Fröhlich's model and Feynman's solution of it, from the band masses, the Born charges and the vibrations at Γ", "program": "dft", "known_error": "In our tests on six simple semiconductors and halides, the electrons' coupling lay within 20% of the value that follows from measurements in five (listed by Devreese, arXiv:cond-mat/0004497) and was half of it in CuCl (whose measured phonon we took from memory), and holes, edges of d or f bands and compounds of Pb, Bi or Po weren't tested."}, "notes": ["Masses are in electron masses, at the polar phonons' energy from each band edge, and α is the Fröhlich coupling. The model leaves out short-range forces, which can trap a carrier whatever its α.", "Here k is in the reciprocal vectors of the cell that is given.", "The remaining notes are on the crystal's structure and ground state.", "The gap of a halide in r²SCAN is typically 25 to 35% too narrow, by our tests."], "values": {"electron_frohlich_coupling": 5.87, "electron_polaron_binding_meV": null, "electron_polaron_mass_m_e": null, "hole_frohlich_coupling": 36.0, "hole_polaron_binding_meV": null, "hole_polaron_mass_m_e": null, "mean_longitudinal_polar_phonon_meV": 32}, "structure": {"cell": {"a": 6.472, "b": 6.643, "c": 11.202, "beta": 124.93}, "sites": [["Rb", "4e", 0.2349, 0.0454, 0.7482], ["K", "2a", 0, 0, 0], ["Y", "2d", 0.5, 0, 0.5], ["F", "4e", 0.1891, 0.1864, 0.4582], ["F", "4e", 0.2633, 0.7349, 0.4456], ["F", "4e", 0.3643, 0.0376, 0.2735]], "relaxed_in": "r²SCAN", "starting_structure": "a calculated one from the Materials Project"}, "ground_state": {"method": "r²SCAN", "program": "dft", "energy_above_hull_meV_per_atom": 5, "magnetic_order": "none"}, "notes_on_the_results": {"notes": ["ε∞ is 2.00 and ε₀ is 7.56, and 1/ε∞ − 1/ε₀, as a mean over directions, is 0.368. The longitudinal polar modes that screen most lie between 12 and 57 meV. One mean stands for them only roughly.", "Electrons, at Γ: the conductivity mass is 0.54, and α uses ⟨√m⟩² = 0.54. Summed over the polar modes, α is 5.87, and with a mean phonon of 32 meV the length √(ħ/2mω) is 14.9 Å. The polaron is bound by 207 meV, and its mass is 3.4. The polaron's binding and mass count as no value, since so strongly coupled a carrier may well trap itself and hop, which a large polaron's model doesn't describe.", "Holes, at the zone-boundary point k = (0, 0.5, 0.5): the conductivity mass is 16, and α uses ⟨√m⟩² = 20, over 2 bands. Summed over the polar modes, α is 35.98, and with a mean phonon of 32 meV the length √(ħ/2mω) is 2.5 Å. The polaron is bound by 4420 meV, and its mass is 920000. With the band's anisotropy, the coupling is taken to add to the polaron's mass as α = 41.27 would in a round band. The bands' mixing, which is left out, would make the polaron heavier. By direction and band, the masses run from about 6.9 to 48 or more, so one mass stands for them only roughly. The polaron's binding and mass count as no value, since so strongly coupled a carrier may well trap itself and hop, which a large polaron's model doesn't describe."]}, "run_times": {"this_property": ["r²SCAN DFPT Γ-point phonons, permittivity and Born charges with their ground state (20 atoms, 24 k-points, further k-points of its own for the field's response): 46 s on 16 vCPUs (AMD EPYC).", "r²SCAN single point with band energies, 2 runs (20 atoms, 24 k-points, bands at 105 k-points): 15 to 43 s each on 16 vCPUs.", "Together these used 28 vCPU-minutes."]}}